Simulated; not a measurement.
{"formula": "RuRh3Zn2", "space_group": "P4/mmm", "property": "electric field gradients and quadrupole couplings", "method": {"name": "r²SCAN", "program": "dft", "known_error": "In our tests on 74 crystals, 83 quadrupole couplings of various elements lay typically 10% from the measured ones, and within 25% four times in five, though small ones can be far off."}, "notes": ["The gradients are for atoms at rest. Vzz is the tensor's principal value of largest size. A coupling is the size of eQVzz/h, for the isotope's tabulated quadrupole moment Q (Stone, IAEA, INDC(NDS)-0833, 2021). A site's number counts its element's sites in the structure's order."], "caution": "Some of these results are doubtful; see the notes after them.", "values": {"sites": {"Ru": {"Vzz_1e21_V_per_m2": -3.91, "asymmetry": 0.0, "isotope": "101Ru", "quadrupole_coupling_size_MHz": 43.5, "highest_NQR_line_MHz": 13.0}, "Rh1": {"Vzz_1e21_V_per_m2": 2.4, "asymmetry": 0.0}, "Rh2": {"Vzz_1e21_V_per_m2": 1.98, "asymmetry": 0.0}, "Zn": {"Vzz_1e21_V_per_m2": -1.02, "asymmetry": 0.0, "Vzz_axis": "along c", "isotope": "67Zn", "quadrupole_coupling_size_MHz": 3.01, "highest_NQR_line_MHz": 0.903}}}, "structure": {"cell": {"a": 2.775, "c": 10.466}, "sites": [["Ru", "1a", 0, 0, 0], ["Rh", "1d", 0.5, 0.5, 0.5], ["Rh", "2h", 0.5, 0.5, 0.1713], ["Zn", "2g", 0, 0, 0.339]], "relaxed_in": "r²SCAN", "starting_structure": "a calculated one from the Alexandria database"}, "ground_state": {"method": "r²SCAN", "program": "dft", "energy_above_hull_meV_per_atom": 64, "magnetic_order": "none"}, "notes_on_the_results": {"notes": ["At Ru, Rh1 and Rh2, a coarser mesh of k-points may change the gradient by up to a quarter, or by 0.04 × 10²¹ V/m² where it is small."]}, "run_times": {"this_property": ["r²SCAN single point with electric field gradients (6 atoms, 4,840 k-points): 11 s on 16 vCPUs (AMD EPYC).", "r²SCAN single point with electric field gradients (6 atoms, 2,312 k-points): 21 s on 4 vCPUs (AMD EPYC).", "Together these used 4.3 vCPU-minutes."]}}